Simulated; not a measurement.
{"fragment": "CH3CHOH", "formula": "C2H5O", "covered_by": "acac*, 5 in the cell, or 3.1 a nm²", "abbreviations": {"acac": "acetylacetonate, C5H7O2"}, "face": "Ir(111)", "about": "Part of a network of reactions for the thermal atomic layer deposition of Ir on itself. The slab was cut from the crystal at rev-vdW-DF2's lattice (a = 3.859 Å), and is 11.1 Å thick, with its lowest 67% of atoms held. In rev-vdW-DF2's tests of this slab with Cl, CO and an adatom, a finer k-mesh than the energies' moved an energy of adsorption by up to 0.02 eV (1.0%), a wider cell (where the site was the same) by 0.05 eV (2.3%), and more held layers by 0.06 eV (2.9%), where the percentages are of those energies' mean size.", "method": "Plane-wave PAW DFT in our DFT code. rev-vdW-DF2 made the structures and vibrations, from starts that learned potentials proposed, and r²SCAN+rVV10, optB88-vdW and RPBE are single points on those structures. optB88-vdW is close kin to rev-vdW-DF2, so their agreement shows little. RPBE has no dispersion, so it binds large fragments too weakly, to the slab and to each other. A star marks what is adsorbed. Energies are electronic, with no zero-point energy unless they say so. PET-MAD ran with D3 dispersion. The slab is Ir150, with its lowest 100 atoms held, in a cell of 1.61 nm² by 30 Å, with a dipole correction. Its k-mesh is 2×2 shifted for structures and 3×3 shifted for energies, which are extrapolated from a Gaussian smearing of 0.2 eV. Each energy had a search for lower electronic states. rev-vdW-DF2's also tested for a magnet, and the other methods have spin only where it found one. In a bond or a structure the slab's atoms are marked (s) and the layer's (l), and z is from the slab's highest atom under the layer alone. Atoms count as bonded within 1.22 times the sum of their covalent radii plus 0.1 Å, and hollows of different stacking aren't told apart. Wavenumbers are with the slab held still, so by the reduced mass the stretch of a bond to one of its atoms is too low, by up to about half where that atom is much the lighter. The layer is held still too, so the stretch of a heavy atom's bond to one of its light atoms can be several times too low. The layer's copies are spectators, and whatever the equation names is added to them. Every structure has that same count, which stay whole on the slab but are arranged anew, and its energy is taken against the layer alone, as its own search arranged it, which needn't be the lowest way. What is added can squeeze the spectators into the rest of a small cell, which can cost more than on a wide face at this coverage. Only a metal atom that is added, bare or in a complex, may bond to spectators, and not if one of its ligands is their like. Any other bond to one counts as another species, and so as another step. Whether such a layer would form, or last at a process's temperature, isn't tested here.", "the_layer_alone_in_rev-vdW-DF2": {"copies_by_their_bonds": {"C to 1 Ir; O to 1 Ir (×2)": 3, "C to 1 Ir (×2); O to 1 Ir (×2)": 2}}, "known_errors": ["Against 9 binding energies of H, O and small molecules on Ru, Rh and Ir, derived from measurements, the mean absolute error was 0.33 eV (29% of the mean size) in rev-vdW-DF2, 0.49 (43%) in r²SCAN+rVV10, 0.33 (29%) in optB88-vdW and 0.29 (25%) in RPBE. In rev-vdW-DF2, all of them were too strong. RPBE's error is mostly that of NH₃ and two alkanes, which it binds too weakly or not at all. In rev-vdW-DF2, 7 differences between them of over 0.2 eV (0.61 on average) were 25% off, and 100% had the right sign. So rev-vdW-DF2 missed our pass mark (0.2 eV and 25%, with differences under 50% off and 85% right in sign). Trends between faces are barely tested. No measured case had a halogen, a precursor or a large ligand, or was on Mo or a compound.", "That check is of clean faces. Among spectators only two values were checked, water's binding among O on Ru and CO's barrier to burning among O on Rh (with 0.44 of a layer, against the measured 0.5), and the mean absolute error was 0.18 eV (20% of the mean size) in rev-vdW-DF2, 0.33 (37%) in r²SCAN+rVV10, 0.18 (21%) in optB88-vdW and 0.27 (30%) in RPBE. These are too few for a pass.", "A lower arrangement may exist. A fragment that is no step's reactant has seldom had such a start.", "Of 161 random states and tops on covered faces, a search twice as long from another seed found one lower by over 0.1 eV for 29 (18%), by 1.12 eV at most, and only a higher one for 25. It found one for 1 of the 2 that had none.", "In 14 random cases with no spin in the narrower cells, VASP's r²SCAN+rVV10 gave the saddles' heights over their two ends within 0.008 eV of this program's on average (1.0% of their mean size), and 0.04 eV at worst."], "search": "The learned potential PET-MAD relaxed 73 starts, and then 48 changes to the lowest. Some were set aside, as it bonded to a spectator (8 starts); a spectator broke up (4 starts); two spectators came within bonding distance (2 starts). Another learned potential relaxed the lowest again. DFT relaxed 4 of the proposed structures.", "reaction": "2 CH4(g) + H2O(g) → CH3CHOH* + 2.5 H2(g)", "its_energy_eV": {"covered": {"rev-vdW-DF2": 1.89, "r²SCAN+rVV10": 1.9, "optB88-vdW": 1.88, "RPBE": 3.65, "range": "1.77 eV, 76% of their mean size (0.02 eV without RPBE)", "signs": "agree"}, "clean": {"rev-vdW-DF2": 1.14, "r²SCAN+rVV10": 1.11, "optB88-vdW": 1.12, "RPBE": 2.34}}, "rise_from_the_clean_face_eV": {"rev-vdW-DF2": 0.75, "r²SCAN+rVV10": 0.79, "optB88-vdW": 0.76, "RPBE": 1.31, "range": "0.56 eV, 62% of their mean size (0.04 eV without RPBE)", "signs": "agree"}, "in_rev-vdW-DF2": {"bonded": "C to 1 Ir; O to 1 Ir", "bonded_on_the_clean_face": "C to 1 Ir; O to 1 Ir", "bonds_to_the_slab_Å": {"C5–Ir(s)": [2.14], "O7–Ir(s)": [2.12]}, "own_bonds_Å": {"C1–H2": 1.09, "C1–H3": 1.09, "C1–H4": 1.11, "C1–C5": 1.52, "C5–H6": 1.11, "C5–O7": 1.47, "O7–H8": 1.05}, "bader_charge_e": -0.1, "bader_charges_e": {"C1": 0.03, "H2": -0.02, "H3": 0.02, "H4": -0.01, "C5": 0.28, "H6": -0.0, "O7": -1.01, "H8": 0.61}, "work_function_eV": {"the_layer_alone": 3.24, "with_it": 3.12}, "wavenumbers_cm-1": "132 195 208 239 254 367 474 541 773 922 993 1043 1099 1140 1272 1326 1357 1419 1435 2256 2825 2913 3041 3083", "to_the_nearest_spectators_Å": ["H8–O(l) 1.50", "H2–H(l) 2.03", "H3–O(l) 2.38"], "structure_Å": "C1 0.00 0.00 3.24; H2 0.88 -0.57 3.56; H3 0.29 1.05 3.11; H4 -0.76 -0.07 4.04; C5 -0.56 -0.61 1.97; H6 -0.54 -1.72 2.07; O7 -1.99 -0.25 1.89; H8 -2.64 -1.06 2.06; Ir(s) 0.30 -0.20 0.05; Ir(s) -2.37 -0.10 -0.19; O(l) -3.78 -2.01 1.89; H(l) 2.45 0.24 2.56; O(l) 1.84 2.53 2.09"}, "notes": ["Some of the clean face's values are from a cell of another width."], "run_times": ["a search for a fragment's layers with the learned potential PET-MAD (276 atoms): 7,503 s on 16 vCPUs (AMD EPYC).", "anneals by molecular dynamics, and relaxations with a learned potential, and not DFT (220 atoms): 168 s on one shared H100.", "relaxations with a learned potential, and not DFT, 2 runs (220 to 228 atoms): 3 to 5 s each on one shared H100.", "rev-vdW-DF2 relaxation of a slab in our DFT code, 9 runs (220 to 228 atoms): 433 to 2,647 s each on 16 vCPUs (AMD EPYC, Intel Xeon).", "a run of our DFT code that needed more memory (220 atoms): 724 s on 32 vCPUs (AMD EPYC).", "rev-vdW-DF2 single point on a slab in our DFT code, with a search for lower electronic states (220 atoms): 925 s on 60 vCPUs (Intel Xeon).", "a search for a fragment's poses with the learned potential PET-MAD (158 atoms): 856 s on 16 vCPUs (AMD EPYC).", "a search for a fragment's poses among spectators with the learned potential PET-MAD (228 atoms): 1,742 s on 16 vCPUs (AMD EPYC).", "rev-vdW-DF2 single point on a slab in our DFT code, with a search for lower electronic states, 2 runs (220 to 228 atoms): 739 to 3,268 s each on 32 vCPUs (AMD EPYC, Intel Xeon).", "r²SCAN+rVV10 single point on a slab in our DFT code, with a search for lower electronic states, 2 runs (220 to 228 atoms): 399 to 532 s each on 32 vCPUs (AMD EPYC).", "optB88-vdW single point on a slab in our DFT code, with a search for lower electronic states, 2 runs (220 to 228 atoms): 193 to 433 s each on 32 vCPUs (Intel Xeon).", "RPBE single point on a slab in our DFT code, with a search for lower electronic states, 2 runs (220 to 228 atoms): 115 to 128 s each on 32 vCPUs (AMD EPYC).", "rev-vdW-DF2 single point on a slab in our DFT code, with a search for lower electronic states (220 atoms): 176 s on 16 vCPUs (AMD EPYC).", "rev-vdW-DF2 force constants of an adsorbate by finite differences in our DFT code, 2 runs (228 atoms): 1,901 to 2,962 s each on 16 vCPUs (Intel Xeon)."]}